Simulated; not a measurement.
{"formula": "BaSrMg2F8", "space_group": "I-4", "property": "piezoelectric response", "method": {"name": "r²SCAN, from the Berry phases and stresses of strained cells, the Born charges and the vibrations at Γ, at 0 K", "program": "dft", "known_error": "In our tests of r²SCAN on three crystals like wurtzite, d₃₃ was 2 to 20% from the measured one, and a soft crystal's coefficients, or those whose electrons' and atoms' parts largely cancel, can be much further off."}, "notes": ["The coefficients are the independent ones of one domain, in Voigt's notation, with x along a and y in the plane of a and b. e is for a held strain, and d for a free crystal. Both change sign in the inverted crystal.", "The remaining notes are on the crystal's structure and ground state.", "The gap of a halide in r²SCAN is typically 25 to 35% too narrow, by our tests."], "caution": "Some of these results are doubtful; see the notes after them.", "values": {"largest_longitudinal_e_C_per_m2": 0.21, "largest_longitudinal_d_pC_per_N": null, "largest_shear_d_pC_per_N": null, "size_of_hydrostatic_d_pC_per_N": 0.0, "largest_longitudinal_g_mV_m_per_N": null, "largest_thickness_coupling_k2_percent": 0.5, "largest_shear_thickness_coupling_k2_percent": null, "largest_clamped_film_e31f_C_per_m2": 0.33, "largest_harvesting_figure_GPa": 1.2, "e_C_per_m2": {"e14": -0.2, "e15": -0.18, "e31": -0.04, "e36": 0.03}, "d_pC_per_N": null, "elastic_constants_GPa": {"C11": 91.0, "C12": 58.3, "C13": 42.7, "C33": 82.2, "C44": 19.2, "C66": 22.9, "C16": 16.9}}, "structure": {"cell": {"a": 5.538, "c": 11.938}, "sites": [["Ba", "2a", 0, 0, 0], ["Sr", "2c", 0, 0.5, 0.25], ["Mg", "2b", 0, 0, 0.5], ["Mg", "2d", 0, 0.5, 0.75], ["F", "8g", 0.1442, 0.2478, 0.4137], ["F", "8g", 0.1668, 0.744, 0.8289]], "relaxed_in": "r²SCAN", "starting_structure": "a calculated one from the Alexandria database"}, "ground_state": {"method": "r²SCAN", "program": "dft", "energy_above_hull_meV_per_atom": 88, "magnetic_order": "none"}, "notes_on_the_results": {"notes": ["Strain coefficients, for a free crystal, as calculated but too unsure to count: d₁₄ = −10.2, d₁₅ = −9.6, d₃₁ = −7.9 and d₃₆ = 13.2 pC/N.", "The longitudinal e is largest in size along (x, y, z) = (−0.29, 0.76, 0.58), at +0.21 C/m². Of that, 0.00 comes from the electrons with the atoms held, and +0.21 from the atoms' shifts, to which the vibration at 67 cm⁻¹ (79% F and 18% Ba, by kinetic energy) gives +0.32.", "A plate's most nearly longitudinal thickness vibration has a coupling k² of up to 0.5%, with the plate's normal along (x, y, z) = (−0.24, 0.71, 0.67). Along it, the static permittivity with the cell held is 9.5, and the stiffness against stretching is 90 GPa. A shear thickness vibration's k² is too unsure to count as a result, since a small error in the forces would change it by more than a quarter.", "In a film that its substrate holds in the plane, the transverse coefficient e₃₁,f, which is the charge on its faces for a stretch in the plane, is up to 0.33 C/m² in size, with the film's normal along (x, y, z) = (−0.30, 0.76, 0.58). With that normal, e₃₁,f is −0.33 C/m² for a stretch along (x, y, z) = (0.39, −0.45, 0.80), against −0.11 for one across that. Of the −0.33, +0.01 comes from the electrons with the atoms held, and −0.34 from the atoms' shifts, to which the vibration at 67 cm⁻¹ (79% F and 18% Ba, by kinetic energy) gives −0.47. The harvesting figure e₃₁,f²/ε is up to 1.2 GPa, with the normal along (x, y, z) = (−0.29, 0.73, 0.61), where e₃₁,f is 0.32 C/m² in size and the film's relative permittivity is 9.9.", "The strain coefficients d are too unsure to count one by one, since together they would change by more than a quarter with C₁₁, C₂₂, … C₆₆ each 1 GPa stiffer and the vibrations stiffer by their likely error. Most of that change comes from the vibrations, the lowest of which is at 67 cm⁻¹. So stiffened, the largest longitudinal d would be 4.5 pC/N, a plate's largest voltage coefficient g would be 54.2 mV m/N and the largest shear coefficient would be 10.6 pC/N. The crystal isn't polar, so an equal pressure on all sides gives no polarisation.", "Those oversensitive figures came out as follows: the shear k² 3.7%, the largest longitudinal d 6.9 pC/N, a plate's largest g 76.7 mV m/N and the largest shear coefficient 20.6 pC/N."]}, "run_times": {"this_property": ["r²SCAN DFPT Γ-point phonons, permittivity and Born charges with their ground state (12 atoms, 4×4×4 k-mesh, further k-points of its own for the field's response): 35 s on 16 vCPUs (Intel Xeon).", "r²SCAN single point with Berry-phase polarisation, 5 runs (12 atoms, 5×5×5 k-mesh): 15 to 66 s each on 4 vCPUs (Intel Xeon), summing to 2.7 min.", "Together these used 20 vCPU-minutes."]}}